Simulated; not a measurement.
{"formula": "Sc3Ru2PdIn3", "space_group": "P-62m", "property": "orbital make-up of the electronic states", "method": {"name": "r²SCAN, with Löwdin's projections of the states", "program": "our DFT code", "known_error": "In our tests on 61 crystals, our DFT code and VASP agreed within 0.05 eV on a centre and 1 point on a share nine times in ten, but another choice of orbitals often changes a share by 10 to 60% of itself, and typically moves a centre by 0.1 eV, or by 0.3 for an early metal's d and 0.7 for a metal's p."}, "notes": ["Our DFT code projects the states on free atoms' orbitals, made orthogonal by Löwdin's method, and our own script averages over energy, so counts and shares are approximate.", "A shell's centre is the mean energy of the middle 80% of its filled states, over all its element's atoms, and its marks are the means around their 10% and 90% points. Its count includes its share of the bonds, so a formally empty shell has one too.", "Energies are from the Fermi level, and states are counted down to −12 eV, or −17 for Sc 3d, In 5s and In 5p. A shell may have gaps between its marks, so its centre is a mean and needn't be a level. Weight in a distant band can pull a mark far out, and the centre too.", "Densities of states are of both spins, and are converged to about 5%, except beside narrow peaks and in dips. Those at the Fermi level are averaged over about 0.1 eV, so beside a steep edge they take in its tail.", "The rest of the states lies in shells that aren't named, such as most elements' outer s, or in no orbital, as between the atoms. Most metals' empty p shells aren't projected on, so their neighbours' counts and shares take in part of that weight.", "The d shell of Sc is wide enough to take in part of the neighbours' states, so its weight in the filled states and at the Fermi level can be too high.", "These states are calculated without spin–orbit coupling, which would split In 5p."], "structure": {"cell": {"a": 7.604, "c": 3.398}, "sites": [["Sc", "3f", 0.3995, 0, 0], ["Ru", "2d", "1/3", "2/3", 0.5], ["Pd", "1a", 0, 0, 0], ["In", "3g", 0.7229, 0, 0.5]], "relaxed_in": "r²SCAN", "starting_structure": "a calculated one from the Alexandria database"}, "values": {"filled_shells": {"Sc 3d": {"electrons_per_atom": 1.7, "centre_eV": -1.8, "lower_mark_eV": -4.6, "upper_mark_eV": -0.3}, "Ru 4d": {"electrons_per_atom": 7.6, "centre_eV": -1.72, "lower_mark_eV": -3.0, "upper_mark_eV": -0.8}, "Pd 4d": {"electrons_per_atom": 9.3, "centre_eV": -3.51, "lower_mark_eV": -4.8, "upper_mark_eV": -2.2}, "In 5s": {"electrons_per_atom": 1.2, "centre_eV": -6.0, "lower_mark_eV": -7.9, "upper_mark_eV": -1.8}, "In 5p": {"electrons_per_atom": 2.2, "centre_eV": -2.74, "lower_mark_eV": -5.7, "upper_mark_eV": -0.4}}, "states_at_the_fermi_level_per_eV_per_atom": 0.84, "mean_states_per_eV_per_atom_in_ranges_from_the_fermi_level": {"−1.5 to 0 eV": 0.88, "−0.3 to 0 eV": 0.61, "0 to 0.3 eV": 0.77, "0 to 1.5 eV": 0.48}, "shares_at_the_fermi_level_percent": {"Sc 3d": 34, "In 5p": 28, "Ru 4d": 23, "Pd 4d": 3, "In 5s": 2, "the rest": 10}, "states_at_the_fermi_level_per_eV_per_atom_of_its_element": {"Sc 3d": 0.86, "Ru 4d": 0.88, "Pd 4d": 0.19, "In 5s": 0.044, "In 5p": 0.71}}, "ground_state": {"method": "r²SCAN", "program": "our DFT code", "energy_above_hull_meV_per_atom": 72, "magnetic_order": "none"}, "notes_on_the_results": {"notes": ["Within 1.5 eV of the Fermi level the density of states, per eV and atom and averaged over about 0.1 eV, is highest (1.48) at −1.20 eV. It stays above half of that from −2.93 to −0.63 eV, which reaches beyond those 1.5 eV. Within 1.5 eV of the Fermi level it is lowest (0.16) at +1.00 eV."]}, "run_times": {"this_property": ["Our DFT code, r²SCAN single point with density of states (9 atoms, 396 k-points, 1,900-point k-mesh for the density of states): 26 s on 16 vCPUs (AMD EPYC)."]}}